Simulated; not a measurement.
{"formula": "ZnSe", "space_group": "F-43m", "property": "the band gap in LAK, TASK, mTASK or HLE17, semilocal stand-ins for a hybrid", "method": {"name": "a meta-GGA made for gaps, starting from the crystal as relaxed in r²SCAN", "program": "VASP 6.6.1", "settings": {"functional": "HLE17"}, "run_in": "HLE17", "in_general": "Each meta-GGA is self-consistent on the ground state's structure and magnetic order, without spin–orbit coupling. In our tests against measured gaps, mean errors for s–p semiconductors and wide-gap insulators were: TASK +0.1 and −0.5 eV, mTASK +0.4 and +0.5, LAK −0.2 and −2.4, HLE17 −0.3 and −1.7, and r²SCAN −0.6 and −2.5. All were low for oxides with empty d shells, and TASK averaged −0.7 in oxides and fluorides. VASP gives the levels, and our own scripts find the band edges. Any check in GPAW calls Libxc through a wrapper of our own for LAK and HLE17, and makes some of its PAW files afresh.", "caveats": ["HLE17's authors scaled its exchange and correlation empirically, partly to match semiconductors' measured band gaps, and this crystal may have been among those used."]}, "values": {"band_gap_in_HLE17_in_eV": 2.2, "excess_of_the_least_direct_gap_over_the_band_gap_in_HLE17_in_eV": 0}, "structure": {"cell": {"a": 5.666}, "sites": [["Zn", "4a", 0, 0, 0], ["Se", "4c", 0.25, 0.25, 0.25]], "relaxed_in": "r²SCAN", "starting_structure": "a measured one from the Crystallography Open Database"}, "notes_on_the_results": {"notes": ["Band gap in HLE17, by VASP, on the structure that r²SCAN gave: 2.20 eV, direct, at Γ.", "Band gap in r²SCAN itself, by our DFT code in the ground state: 1.86 eV, direct, at Γ."]}, "run_times": {"this_calculation": ["VASP, HLE17 ground state and band-edge search (2 atoms, 6×6×6 k-mesh): 25 s on 16 vCPUs (AMD EPYC)."]}}